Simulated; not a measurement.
{"material": "YPd₃ on GaN(0001)", "family": "contacts to nitride semiconductors", "design": {"semiconductor": "GaN", "face": "(0001)", "contact": "YPd3"}, "name": "YPd₃ on GaN(0001)", "semiconductor": "GaN", "semiconductor_face": "(0001)", "contact": "YPd3", "contact_structure": "relaxed from COD 1522384", "contact_space_group": "Pm-3m", "spin": "none, so any magnetic order is left out", "terminating_element": null, "segregated_element": null, "method": "Periodic cells of alternating semiconductor and contact, each with two interfaces and its own orientation of the contact, which takes the strain. The learned potential PET-MAD chose each cell's endings and arrangement. Our DFT code then relaxed all but the semiconductor's middle in r²SCAN (PAW, 480 eV). A barrier joins r²SCAN's Fermi level to the bulk's HSE06 band edges through the electrostatic potential in that middle, with spin–orbit coupling in the valence edge. It is the named face's, and the interface energy is the mean of that face's and the opposite one's. The interface energy is against the bulk semiconductor and the strained contact, whose strain energy is the learned potential's, at the chemical potentials given, which are in the middle of any range that is left free, and against the pure element for any added atoms. That with no reservoir has each cell at the potentials that favour it least, of those that the two crystals allow. A relaxation has settled once its forces are under 0.12 eV/Å and the next step promises under 0.03 eV, or once they are under 0.35 eV/Å and two steps have gained under 0.03 eV.", "check_against_measurements": {"summary": "This method failed its comparison with measurements on such contacts. Against published electron barriers of 13 contacts on GaN and AlN, it was 1.16 eV off (root mean square), though studies of n-type and p-type layers differ by more than that among themselves. Within one study, the difference between two contacts was 1.00 eV off, which is worse than the 0.42 eV of predicting none. AlGaN₂, BN, most compounds and interface energies are unchecked. That comparison came before the search was made to favour stoichiometric faces, and a rerun of most of its cases was still worse than predicting none. The calculated gaps of GaN and AlN are 3.15 and 5.61 eV, against a measured 3.43 (Liu et al., MRS Proceedings) and 6.02 (Physical Review B 82, 075208, 2010). So these values are this method's, and aren't known to be a real contact's.", "properties": {}}, "notes": ["with one cell, the barrier is that of the arrangement found, and another search could give a different one", "on this polar face the barrier is rough, as the potential's slope in the semiconductor's middle is followed in a straight line to the face", "every interface is clean and at 0 K; the search lets the outer 3 to 4 Å of each crystal mix, which for a reactive metal can take up most or all of the contact, as that may be only 11 Å thick", "the search is short and can miss the lowest arrangement, and the barriers have no image lowering or band bending", "the k-mesh is shifted to leave out the zone's centre, so states at a band's very edge aren't sampled; a negative barrier means that the Fermi level lies in the band, and its size is rough", "VASP supplied the band edges' small steps from the k-mesh to the true extrema, and the spin–orbit shift", "in choosing the cells, any more or less N than a stoichiometric face has was priced at whichever end of the semiconductor's range of chemical potentials favours it least", "the search could add or remove outer atoms, so the element that meets the contact needn't be the one that usually ends this face"], "electron_barrier_eV": 1.45, "hole_barrier_eV": 1.7, "hse06_band_gap_eV": 3.15, "interface_energy_J_per_m2": 1.15, "interface_energy_with_no_reservoir_J_per_m2": 1.52, "values_are": "means over the cells", "cells_without_a_result": 0, "barrier_standard_error_eV": 0.27, "barrier_standard_error_is": "from the 0.27 eV by which such a contact's cells usually scatter", "chemical_potentials_against_the_elements_eV": {"Ga": -0.65, "N": -0.65, "Y": -1.81, "Pd": -0.6}, "cells": [{"contact_face": "(111)", "contact_strains_percent": [-4.6, -4.6], "area_angstrom2": 26.4, "formula": "Ga27N27Pd16Y6", "electron_barrier_eV": 1.45, "hole_barrier_eV": 1.7, "interface_energy_J_per_m2": 1.15, "rough_electron_barrier_at_the_opposite_face_eV": 1.35, "k_mesh": [6, 6, 1], "largest_force_eV_per_angstrom": 0.089, "relaxation_settled": true, "thickest_mixed_layer_angstrom": 0.0, "contact_atoms": 22, "contact_atoms_over_3.6_angstrom_from_the_semiconductors": 16, "structure_from_the_learned_potential": {"lattice_angstrom": [[0.0, 5.523, 0.0], [-4.783, -2.761, 0.0], [-0.012, 1.834, 37.733]], "species": ["Pd", "Pd", "Pd", "Y", "Pd", "Y", "N", "N", "N", "Ga", "Ga", "Ga", "N", "N", "N", "Ga", "Ga", "Ga", "N", "N", "N", "Ga", "Ga", "Ga", "N", "N", "N", "Ga", "Ga", "Ga", "N", "N", "N", "Ga", "Ga", "Ga", "N", "N", "N", "Ga", "Ga", "Ga", "N", "N", "N", "Ga", "Ga", "Ga", "N", "N", "N", "Ga", "Ga", "Ga", "N", "N", "Ga", "Ga", "Ga", "N", "Y", "Pd", "Pd", "Pd", "Y", "Pd", "Pd", "Pd", "Pd", "Pd", "Pd", "Y", "Pd", "Pd", "Pd", "Y"], "cartesian_positions_angstrom": [[-2.387, 2.287, -14.831], [-2.38, -0.456, -14.825], [-0.008, 0.926, -14.827], [-4.779, 0.919, -14.457], [-3.187, 3.666, -12.594], [-1.593, 0.918, -12.286], [-1.603, 2.706, -10.748], [-3.131, 0.016, -10.744], [-0.038, 0.037, -10.747], [-3.253, 1.87, -10.04], [-4.718, -0.876, -10.043], [-1.582, 4.526, -10.041], [-3.196, 1.845, -8.095], [-4.772, -0.913, -8.097], [-1.589, 4.592, -8.096], [-0.003, 0.005, -7.457], [-1.592, 2.755, -7.457], [-3.18, 0.004, -7.458], [-3.185, -0.0, -5.509], [0.0, 0.002, -5.509], [-1.594, 2.76, -5.509], [0.002, 1.843, -4.868], [-1.592, -0.921, -4.868], [-3.188, 1.841, -4.868], [0.0, 1.841, -2.917], [-1.594, -0.92, -2.917], [-3.188, 1.841, -2.917], [-3.188, 0.0, -2.277], [0.0, 0.0, -2.277], [-1.594, 2.761, -2.277], [-3.188, 0.0, -0.32], [0.0, 0.0, -0.32], [-1.594, 2.761, -0.32], [0.0, 1.841, 0.32], [-1.594, -0.92, 0.32], [-3.188, 1.841, 0.32], [0.0, 1.841, 2.277], [-1.594, -0.92, 2.277], [-3.188, 1.841, 2.277], [-3.188, 0.0, 2.917], [0.0, 0.0, 2.917], [-1.594, 2.761, 2.917], [-3.19, -0.0, 4.867], [-0.001, -0.001, 4.885], [-1.595, 2.761, 4.881], [0.007, 1.847, 5.502], [-1.605, -0.917, 5.502], [-3.187, 1.831, 5.502], [-1.615, 4.608, 7.468], [-3.188, 1.822, 7.468], [0.014, 1.853, 7.468], [-3.19, 0.001, 8.151], [-0.003, -0.0, 8.044], [-1.596, 2.761, 8.061], [-0.004, -0.002, 9.969], [-1.598, 2.76, 10.004], [-1.514, 4.57, 10.709], [-3.207, 1.928, 10.71], [-0.073, 1.782, 10.71], [-3.193, -0.003, 10.232], [-3.197, -0.004, 13.211], [-0.83, 4.114, 13.128], [-3.163, 2.751, 13.13], [-0.815, 1.411, 13.128], [-0.009, 5.517, 15.596], [-2.395, 1.375, 15.634], [-2.404, -1.387, 15.635], [-4.791, 0.002, 15.635], [-1.598, -0.004, 18.063], [-3.996, 1.38, 18.062], [-3.997, -1.39, 18.063], [-1.602, 2.755, 18.137], [-3.216, 2.753, 20.561], [-0.794, 1.359, 20.562], [-0.798, 4.152, 20.561], [-3.196, -0.008, 20.473]]}, "structure_relaxed_in_r2scan": {"lattice_angstrom": [[0.0, 5.523, 0.0], [-4.783, -2.761, 0.0], [-0.009, 1.852, 37.776]], "species": ["Pd", "Pd", "Pd", "Y", "Pd", "Y", "N", "N", "N", "Ga", "Ga", "Ga", "N", "N", "N", "Ga", "Ga", "Ga", "N", "N", "N", "Ga", "Ga", "Ga", "N", "N", "N", "Ga", "Ga", "Ga", "N", "N", "N", "Ga", "Ga", "Ga", "N", "N", "N", "Ga", "Ga", "Ga", "N", "N", "N", "Ga", "Ga", "Ga", "N", "N", "N", "Ga", "Ga", "Ga", "N", "N", "Ga", "Ga", "Ga", "N", "Y", "Pd", "Pd", "Pd", "Y", "Pd", "Pd", "Pd", "Pd", "Pd", "Pd", "Y", "Pd", "Pd", "Pd", "Y"], "cartesian_positions_angstrom": [[-2.397, 2.28, -14.833], [-2.388, -0.479, -14.814], [-0.003, 0.908, -14.826], [-4.785, 0.904, -14.677], [-3.194, 3.642, -12.613], [-1.599, 0.914, -12.312], [-1.608, 2.706, -10.731], [-3.132, 0.019, -10.727], [-0.04, 0.042, -10.731], [-3.253, 1.868, -10.045], [-4.726, -0.874, -10.049], [-1.584, 4.532, -10.047], [-3.198, 1.845, -8.09], [-4.775, -0.912, -8.093], [-1.59, 4.594, -8.092], [-0.004, 0.006, -7.461], [-1.594, 2.757, -7.46], [-3.182, 0.003, -7.461], [-3.186, 0.001, -5.506], [-0.001, 0.002, -5.506], [-1.594, 2.76, -5.506], [0.001, 1.842, -4.87], [-1.594, -0.92, -4.871], [-3.189, 1.842, -4.871], [0.0, 1.841, -2.917], [-1.594, -0.92, -2.917], [-3.188, 1.841, -2.917], [-3.188, 0.0, -2.277], [0.0, 0.0, -2.277], [-1.594, 2.761, -2.277], [-3.188, 0.0, -0.32], [0.0, 0.0, -0.32], [-1.594, 2.761, -0.32], [0.0, 1.841, 0.32], [-1.594, -0.92, 0.32], [-3.188, 1.841, 0.32], [0.0, 1.841, 2.277], [-1.594, -0.92, 2.277], [-3.188, 1.841, 2.277], [-3.188, 0.0, 2.917], [0.0, 0.0, 2.917], [-1.594, 2.761, 2.917], [-3.19, -0.001, 4.856], [-0.001, -0.001, 4.873], [-1.595, 2.76, 4.872], [0.008, 1.846, 5.508], [-1.605, -0.916, 5.508], [-3.189, 1.829, 5.508], [-1.616, 4.61, 7.458], [-3.19, 1.817, 7.458], [0.016, 1.85, 7.458], [-3.19, -0.002, 8.17], [-0.002, -0.002, 8.062], [-1.596, 2.76, 8.066], [-0.004, -0.003, 9.976], [-1.598, 2.759, 9.986], [-1.514, 4.558, 10.739], [-3.198, 1.932, 10.737], [-0.082, 1.786, 10.737], [-3.192, -0.002, 10.215], [-3.195, -0.005, 13.23], [-0.83, 4.113, 13.136], [-3.161, 2.747, 13.133], [-0.812, 1.409, 13.132], [-0.005, 5.522, 15.61], [-2.393, 1.376, 15.64], [-2.402, -1.385, 15.646], [-4.79, 0.004, 15.643], [-1.604, -0.01, 18.079], [-4.0, 1.374, 18.078], [-3.998, -1.39, 18.085], [-1.607, 2.75, 18.13], [-3.204, 2.757, 20.573], [-0.8, 1.373, 20.575], [-0.805, 4.144, 20.561], [-3.196, -0.0, 20.477]]}}], "notes_on_the_results": {"notes": ["the search could add or remove atoms at the chemical potentials given, as if from a reservoir, and the interface energy includes what that gained; had the two crystals been their only source, with pure elements left over, the same cells would give 1.52 J/m², or less if those elements reacted in turn"]}, "run_times": ["structure search with the learned potential PET-MAD, 2 runs (76 to 200 atoms): 513 to 1,101 s each on 16 vCPUs (AMD EPYC).", "r²SCAN relaxation in our DFT code (76 atoms): 185 s on 16 vCPUs (AMD EPYC).", "r²SCAN single point in our DFT code (76 atoms): 153 s on 16 vCPUs (AMD EPYC)."]}